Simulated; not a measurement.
{"formula": "Ni2Pd6Zn", "space_group": "Fmmm", "property": "electric field gradients and quadrupole couplings", "method": {"name": "r²SCAN", "program": "our DFT code", "known_error": "In our tests on 74 crystals, none a known magnet or with a U, 83 quadrupole couplings lay typically 10% from the measured ones, but small ones can be far off, and in four salts with nearly degenerate d orbitals Fe's Mössbauer splittings were mostly 1.6 to 3 times too large."}, "notes": ["The gradients are for atoms at rest. Vzz is the tensor's principal value of largest size. A coupling is the size of eQVzz/h, for the isotope's tabulated quadrupole moment Q (Stone, IAEA, INDC(NDS)-0833, 2021). A site's number counts its element's sites in the structure's order.", "The gradient at Ni is less sure than the known error says. In our repeats of gradients over 0.3 × 10²¹ V/m² that passed our other checks, our DFT code's and VASP's sizes differed by over a quarter at 17 of 48 sites of Ni and 12 of 44 of Ir, against 4% of all others.", "The gradients are those of the magnetic state, whose order, uneven filling of the orbitals or slight distortion can give a site a gradient or an asymmetry that the structure's symmetry forbids. Where it makes a site's atoms differ, the largest is given. An NQR line leaves out the hyperfine field of that order, which would split it.", "The remaining notes are on the crystal's structure and ground state.", "r²SCAN can give a metal moments that are too large, or that the real one lacks, and can choose the wrong order."], "caution": "Some of these results are doubtful; see the notes after them.", "values": {"sites": {"Ni": {"Vzz_1e21_V_per_m2": 4.55, "asymmetry": 0.21, "isotope": "61Ni", "quadrupole_coupling_size_MHz": 17.8, "highest_NQR_line_MHz": 8.97}, "Pd1": {"Vzz_1e21_V_per_m2": -1.02, "asymmetry": 0.59, "isotope": "105Pd", "quadrupole_coupling_size_MHz": 16.3, "highest_NQR_line_MHz": 4.6}, "Pd2": {"Vzz_1e21_V_per_m2": 1.52, "asymmetry": 0.76, "isotope": "105Pd", "quadrupole_coupling_size_MHz": 24.2, "highest_NQR_line_MHz": 6.67}, "Zn": {"Vzz_1e21_V_per_m2": -0.97, "asymmetry": 0.08, "Vzz_axis": "along b", "isotope": "67Zn", "quadrupole_coupling_size_MHz": 2.87, "highest_NQR_line_MHz": 0.861}}}, "structure": {"cell": {"a": 3.914, "b": 10.796, "c": 11.789}, "sites": [["Ni", "8i", 0, 0, 0.3314], ["Pd", "8h", 0, 0.3433, 0], ["Pd", "16m", 0, 0.1568, 0.1672], ["Zn", "4a", 0, 0, 0]], "relaxed_in": "r²SCAN", "starting_structure": "a calculated one from the Alexandria database"}, "ground_state": {"method": "r²SCAN", "program": "our DFT code", "energy_above_hull_meV_per_atom": 21, "magnetic_order": "ferromagnetic"}, "notes_on_the_results": {"notes": ["The gradient at Pd1 and Pd2 is what is left of large parts that cancel. In our repeats of gradients over 0.3 × 10²¹ V/m² that passed our other checks, our DFT code's and VASP's sizes differed by over a quarter at 3 of 36 sites of Pd and 12 of 55 of Pt.", "At Ni, Pd1 and Pd2, a coarser mesh of k-points may change the gradient by up to a quarter, or by 0.04 × 10²¹ V/m² where it is small."]}, "run_times": {"this_property": ["Our DFT code, r²SCAN single point with electric field gradients, 2 runs (9 atoms, spin-polarised): 54 s (1,536 k-points) and 3.5 min (3,600 k-points) on 16 vCPUs (AMD EPYC)."]}}